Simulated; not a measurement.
{"formula": "Ca3AgHf3F20", "space_group": "P6_3/m", "property": "relaxed structure and formation energy", "method": {"name": "r²SCAN", "program": "dft", "known_error": "On oxides and halides in our tests, it missed measured formation enthalpies by 0.07 eV per atom and volumes by 1% on average. Its competing phases and elements may have used any of our builds. Put on one zero, their energies agreed within 0.13 meV per atom in nine of ten, but about one magnetic run in fifty ended in another state."}, "notes": ["A learned potential took the relaxation's first steps, and DFT finished it. No distortion of lower symmetry was looked for, except any that an order of spins or orbitals brings, so the crystal may be unstable against one.", "The hull is built from a list of measured and predicted phases of these elements, in the same method. Most of those were relaxed by a learned potential and then loosely by DFT, which in a few left the potential's cell as it was.", "In our tests the cohesive energies of 22 transition metals missed by 0.4 eV per atom on average, and a compound carries its elements' errors in proportion.", "A label such as F1 counts that element's sites, in the structure's order.", "The formation energy is relative to fcc Ag, fcc Ca, hcp Hf and F₂ molecules.", "Our list of phases has no other structure of this formula, so none was compared.", "The relaxed crystal is itself among the listed phases, one from the Materials Project.", "r²SCAN can choose the wrong magnetic order, or give one to a crystal that really has none."], "caution": "Some of these results are doubtful; see the notes after them.", "structure": {"cell": {"a": 10.592, "c": 8.427}, "sites": [["Ag", "2a", 0, 0, 0.25], ["Ca", "6h", 0.1641, 0.4334, 0.25], ["Hf", "6h", 0.4154, 0.2775, 0.25], ["F", "2b", 0, 0, 0], ["F", "2c", "1/3", "2/3", 0.25], ["F", "6h", 0.0331, 0.7998, 0.25], ["F", "6h", 0.0589, 0.5873, 0.25], ["F", "6h", 0.2823, 0.0575, 0.25], ["F", "6h", 0.5507, 0.1845, 0.25], ["F", "12i", 0.1446, 0.4259, 0.5143]], "relaxed_in": "r²SCAN", "before_relaxation": {"source": "a calculated one from the Materials Project", "space_group": "P6_3/m", "cell": {"a": 10.699, "c": 8.504}, "sites": [["Ag", "2a", 0, 0, 0.25], ["Ca", "6h", 0.162, 0.4339, 0.25], ["Hf", "6h", 0.4161, 0.2773, 0.25], ["F", "2b", 0, 0, 0], ["F", "2c", "1/3", "2/3", 0.25], ["F", "6h", 0.0328, 0.7971, 0.25], ["F", "6h", 0.0564, 0.5859, 0.25], ["F", "6h", 0.2832, 0.0589, 0.25], ["F", "6h", 0.5508, 0.1849, 0.25], ["F", "12i", 0.1455, 0.4252, 0.5157]]}}, "values": {"formation_energy_eV_per_atom": -3.836, "energy_above_hull_meV_per_atom": 13, "cohesive_energy_eV_per_atom": 5.53, "band_gap_eV": 0.94, "gap_is_direct": false, "least_direct_gap_eV": 0.96, "density_g_per_cm3": 4.64, "volume_Å3_per_atom": 15.16, "magnetic_order": "antiferromagnetic", "kind_of_order_is_decided_in_this_method": true, "net_moment_μB_per_formula_unit": 0.0, "dimensions_of_bonding": 3, "is_polar": false, "nearest_neighbours_Å": {"Hf–F": 1.99, "Ag–F": 2.11, "Ca–F": 2.21}, "neighbours": {"Ag": "8 F (2 at 2.11, 3 at 2.32 and 3 at 2.74 Å) [distorted AgF₈ hexagonal bipyramid]", "Ca": "7 F at 2.21 to 2.46 Å [distorted CaF₇ pentagonal bipyramid]", "Hf": "7 F at 1.99 to 2.11 Å [HfF₇ pentagonal bipyramid]", "F1": "2 Ag at 2.11 Å (180° apart)", "F2": "3 Ca at 2.21 Å", "F3": "1 Hf at 2.09 Å, 1 Ag at 2.32 Å and 1 Ca at 2.33 Å", "F4": "1 Hf at 2.07 Å and 2 Ca at 2.39 and 2.46 Å", "F5": "1 Hf at 2.03 Å, 1 Ca at 2.28 Å and 1 Ag at 2.74 Å", "F6": "2 Hf at 2.11 Å (168° apart)", "F7": "1 Hf at 1.99 Å and 1 Ca at 2.23 Å"}, "shortest_distances_of_other_pairs_Å": {"Ca–Hf": 3.77, "Ca–Ca": 3.83, "Ag–Hf": 3.88}, "lowest_mixture_of_other_formulas": [{"formula": "Ca5Hf3F22", "space_group": "P2_12_12", "share_of_atoms": 0.667, "formation_energy_eV_per_atom": -4.193, "structure_is_by_analogy": true}, {"formula": "HfF4", "space_group": "P4_2/m", "share_of_atoms": 0.222, "formation_energy_eV_per_atom": -4.076, "structure_is_by_analogy": true}, {"formula": "AgF2", "space_group": "Pbca", "share_of_atoms": 0.111, "formation_energy_eV_per_atom": -1.328, "structure_is_from": "the Materials Project"}], "energy_above_that_mixture_meV_per_atom": 13}, "notes_on_the_results": {"notes": ["Through its 8 F, Ag shares edges with 3 Ca and 3 Hf, and corners with 2 Ag. Through its 7 F, Ca shares edges with 1 Ag, 2 Ca and 1 Hf, and corners with 4 Hf. Through its 7 F, Hf shares edges with 1 Ag and 1 Ca, and corners with 4 Ca and 2 Hf.", "The HfF₄ in the mixture lies 6 meV per atom below a measured form, which is in space group C2/c (COD 1539700).", "The band gap is indirect, from H to A. The least direct gap lies at H.", "Its bands and formation energy have no values with spin–orbit coupling, since the further runs for that didn't find the crystal's gap again, even without the coupling. In r²SCAN their gaps are 0.85 eV with it and 0.89 eV without it, on their own k-mesh.", "Without a U, the gap in r²SCAN of a compound with moments on an open d shell can be several times too narrow."]}, "run_times": {"relaxation_and_ground_state": ["The learned potential PET-MAD, first guess at the structure, which DFT may not use (54 atoms): 15 s on 4 vCPUs (AMD EPYC).", "r²SCAN single point, 7 runs (54 atoms): from 31 s (36 k-points, light settings) to 8.7 min (36 k-points, spin-polarised, light settings) on 4 vCPUs, summing to 23 min.", "r²SCAN single point (54 atoms, 96 k-points): 3 s on one H100 GPU.", "r²SCAN single point, 3 runs (54 atoms): from 28 s to 53 s (both of those: 36 k-points, spin-polarised, light settings) on 16 vCPUs (AMD EPYC), summing to 1.9 min.", "r²SCAN relaxation (54 atoms, 36 k-points, 5 steps): 2.9 min on 4 vCPUs (Intel Xeon Platinum 8375C).", "r²SCAN relaxation (54 atoms, 80 k-points, 3 steps): 19 s on 16 vCPUs (AMD EPYC).", "r²SCAN single point, 2 runs (spin-polarised): 53 s (54 atoms, 150 k-points) and 97 s (108 atoms, 32 k-points, light settings) on 16 vCPUs (Intel Xeon).", "r²SCAN single point, 3 runs (54 atoms): from 44 s (36 k-points, spin-polarised, light settings) to 57 s (3×3×3 k-mesh, spin-polarised) on 4 vCPUs, summing to 2.5 min.", "r²SCAN single point, 2 runs (spin-polarised): 5 s (54 atoms, 150 k-points) and 8 s (108 atoms, 32 k-points, light settings) on one H100 GPU.", "r²SCAN relaxation (54 atoms, 80 k-points, spin-polarised, 4 steps): 48 s on 16 vCPUs (Intel Xeon 6975P-C).", "r²SCAN single point with band energies, 2 runs (54 atoms, spin-polarised): 26 s (12 k-points, bands at 10 k-points) and 98 s (80 k-points, bands at 32 k-points) on 16 vCPUs (AMD EPYC).", "r²SCAN single point with band energies, 2 runs (54 atoms, 80 k-points, spin-polarised): 6 s (bands at 21 k-points) and 7 s (bands at 29 k-points) on one H100 GPU.", "r²SCAN+SOC single point with band energies (54 atoms, 12 k-points, bands at 10 k-points): 88 s on 16 vCPUs (Intel Xeon).", "Together these used 4.3 vCPU-hours and 30 s of an H100."]}}